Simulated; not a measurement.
{"formula": "MoRh6Ga", "space_group": "P4/mmm", "property": "plasma frequency and Fermi velocity", "method": {"name": "r²SCAN", "program": "The DFT code and BoltzTraP2 26.3.1", "known_error": "In our tests on 28 metals, its plasma frequencies missed the measured ones by 13% in the median and were mostly too high, most of all in the magnets Fe and FeSn, at 1.7 and 2.6 times the measured."}, "notes": ["BoltzTraP2 interpolated the bands from 440 irreducible k-points. The sums over the Fermi surface are at 300 K, without spin–orbit coupling. The plasma frequency is Drude's, unscreened. All electrons are taken to have one mean free path λ, which isn't calculated. Correlations that make electrons heavier are left out."], "caution": "The crystal's structure or ground state is in some doubt; see the notes after the results.", "values": {"plasma_frequency_eV": 4.76, "rms_fermi_velocity_1e5_m_per_s": 4.19, "resistivity_times_mean_free_path_1e-16_ohm_m2": 10.0, "lowest_plasma_frequency_eV": 3.82, "highest_plasma_frequency_eV": 5.17, "resistivity_times_mean_free_path_along_best_axis_1e-16_ohm_m2": 8.44, "resistivity_times_mean_free_path_along_worst_axis_1e-16_ohm_m2": 16.2}, "structure": {"cell": {"a": 3.822, "c": 7.618}, "sites": [["Mo", "1a", 0, 0, 0], ["Rh", "1c", 0.5, 0.5, 0], ["Rh", "1d", 0.5, 0.5, 0.5], ["Rh", "4i", 0, 0.5, 0.2461], ["Ga", "1b", 0, 0, 0.5]], "relaxed_in": "r²SCAN", "starting_structure": "a calculated one from the Alexandria database"}, "ground_state": {"method": "r²SCAN", "program": "dft", "energy_above_hull_meV_per_atom": 6, "magnetic_order": "none"}, "notes_on_the_results": {"notes": ["The plasma frequency is 5.17 eV in the ab plane and 3.82 along c, with a root mean square of 4.76. On their own k-mesh, these sums have 0.69 states per eV and atom at the Fermi level.", "The resistivity times λ is 8.44 × 10⁻¹⁶ Ω m² in the ab plane and 16.2 along c, with a harmonic mean of 10.0.", "The remaining notes are on the crystal's structure and ground state.", "The crystal lies 6 meV per atom above another structure of this formula, one built by analogy with a form of ScMoRh₆, in space group P4/mmm too but with its atoms arranged differently."]}, "run_times": {"this_property": ["r²SCAN single point with band energies, 2 runs (8 atoms, 384 k-points): 14 s (bands at 75 k-points) and 15 s (bands at 175 k-points) on 4 vCPUs.", "r²SCAN single point with band energies, 3 runs (8 atoms, 384 k-points): from 9 s (bands at 440 k-points) to 11 s (bands at 320 k-points) on 16 vCPUs (AMD EPYC), summing to 31 s.", "BoltzTraP2, band interpolation and Boltzmann transport, 3 runs (8 atoms): from 5 s (9 bands, 75 irreducible k-points) to 7 s (10 bands, 175 irreducible k-points) on 4 vCPUs (AMD EPYC), summing to 17 s.", "Together these used 11 vCPU-minutes."]}}